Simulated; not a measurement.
{"material": "amorphous Sb₂₂Ge₂₀Se₃₁Te₂₇", "nominal_atomic_percent": {"Ge": 20.0, "Sb": 22.0, "Se": 31.0, "Te": 27.0}, "how_its_cells_were_made": "A learned potential (a NEP) cooled 6 melts of about 100 atoms (starting temperature 1200 K) at 0.7 K/ps, under 0.3 GPa, and another, PET-MAD, annealed them. VASP, in r²SCAN+rVV10 without spin, then relaxed each glass's atoms and volume at 0 K. The melts were cooled under a load, which was chosen to bring six trial glasses near their measured densities. So fast a quench leaves more disorder than a real glass has, and the composition may really crystallise or unmix.", "cell": "Number 1 of 6. One cell's values scatter about the glass's.", "atoms_in_the_cell": {"Ge": 20, "Sb": 22, "Se": 31, "Te": 27}, "structure": {"method": "A learned potential's quench, last relaxed in r²SCAN+rVV10 by our DFT code.", "cubic_cell_side_angstrom": 14.591, "positions_angstrom": {"Ge": [[5.73, 12.85, 3.39], [0.43, 14.08, 3.09], [12.66, 7.97, 2.2], [1.28, 5.38, 7.25], [7.45, 7.59, 12.25], [11.56, 14.59, 7.83], [2.09, 0.58, 14.2], [8.52, 8.33, 4.58], [13.12, 3.44, 8.0], [9.34, 11.69, 7.14], [3.42, 3.22, 5.5], [3.95, 7.76, 0.83], [7.83, 11.27, 10.99], [0.53, 0.75, 6.83], [0.99, 2.72, 2.22], [11.3, 8.91, 11.58], [5.21, 13.63, 9.02], [3.88, 6.19, 12.16], [10.81, 5.57, 13.73], [6.2, 2.07, 7.02]], "Sb": [[6.78, 5.11, 9.2], [0.34, 6.53, 14.25], [3.33, 12.9, 11.32], [11.11, 2.47, 14.56], [11.08, 10.11, 13.98], [7.4, 2.92, 12.68], [5.58, 10.3, 6.05], [8.75, 0.25, 9.44], [13.8, 0.57, 10.49], [13.15, 0.38, 0.11], [8.36, 4.31, 4.75], [9.06, 0.44, 4.42], [3.53, 3.59, 14.55], [1.87, 10.49, 3.43], [12.59, 10.31, 4.82], [5.36, 6.2, 5.08], [0.16, 11.14, 12.47], [13.4, 8.29, 8.46], [7.3, 10.56, 0.45], [10.47, 5.45, 7.92], [2.78, 8.69, 7.95], [7.58, 0.5, 0.89]], "Se": [[3.74, 10.01, 1.83], [2.43, 0.57, 2.3], [9.1, 11.82, 13.5], [0.07, 12.1, 1.85], [1.35, 6.97, 9.27], [13.46, 1.29, 2.73], [7.14, 14.3, 7.37], [9.97, 6.3, 4.98], [10.14, 2.71, 3.71], [0.21, 13.36, 5.3], [12.74, 5.33, 6.62], [4.52, 1.21, 13.86], [12.88, 10.17, 10.25], [13.83, 8.06, 4.25], [7.41, 11.55, 4.53], [5.44, 5.29, 13.78], [9.84, 12.44, 9.57], [12.74, 1.67, 6.37], [9.62, 13.94, 2.13], [13.98, 8.92, 0.43], [5.15, 6.98, 10.28], [1.54, 11.35, 10.3], [13.72, 13.48, 8.48], [4.57, 4.06, 3.61], [11.44, 3.55, 9.62], [3.73, 4.7, 7.35], [0.72, 3.4, 8.79], [8.95, 3.47, 7.17], [4.03, 1.07, 6.28], [10.99, 13.15, 5.87], [5.79, 12.65, 0.98]], "Te": [[3.4, 12.62, 4.62], [7.98, 3.49, 0.82], [2.43, 8.24, 13.04], [9.35, 7.83, 14.42], [5.69, 2.6, 9.69], [2.0, 0.76, 10.91], [12.33, 5.51, 1.5], [6.15, 0.91, 3.36], [0.42, 10.13, 7.08], [6.67, 7.29, 2.81], [1.98, 6.19, 1.93], [12.48, 6.61, 11.84], [0.91, 3.08, 4.92], [9.64, 1.06, 12.64], [10.7, 9.63, 2.72], [13.68, 2.77, 13.3], [7.11, 8.13, 6.99], [2.16, 4.27, 12.1], [5.72, 11.0, 8.86], [6.7, 13.94, 11.3], [2.4, 12.44, 13.97], [12.71, 13.15, 12.19], [8.76, 4.97, 11.29], [2.9, 7.77, 5.24], [5.75, 9.86, 12.86], [9.06, 8.64, 10.23], [10.93, 9.33, 6.94]]}}, "density": {"method": "The volume that VASP's r²SCAN+rVV10 gave after the learned potential's quench.", "known_error": "It was about 4% under the measured density in 32 chalcogenide glasses and films.", "g_per_cm3": 5.36}, "thermal_conductivity": {"method": "Calculated by the harmonic theory of Allen and Feldman, in r²SCAN+rVV10 without spin, by our plane-wave PAW DFT code. That relaxed the cell's atoms again at its volume, to 0.003 eV/Å, and found its force constants by perturbation theory, at 300 eV and Γ. They were interpolated to 4×4×4 wavevectors, with the long-ranged forces of the Born charges. A mode's diffusivity sums its couplings to the others by the heat flux, and we gave that sum's delta function a Gaussian's standard deviation of 0.33 meV, which is four spacings of the lower half of the modes. The modes have Bose–Einstein statistics, and the structure is frozen at every temperature. Anharmonicity, the long free paths of sound waves, any electrons' heat and a film's interfaces are left out.", "known_error": "It usually reads low, and it failed its check on changes. For about 35 chalcogenide glasses and films at room temperature, it gave a median of about 0.75 of the measured value, and 0.6 to 1.15 for eight in ten. Most bulk selenides read about 0.7, as did Ge₂Sb₂Te₅, the best-measured film, while one laboratory's films and two Te-rich glasses mostly read high. It followed the changes among bulk Ge–Ga–Se glasses, but among like tellurides it did worse than assuming none. Other temperatures are unchecked, and many such glasses soften or crystallise below 600 K.", "at_300_k_w_per_m_k": 0.146, "along_x_y_and_z_at_300_k_w_per_m_k": [0.148, 0.142, 0.147], "by_temperature_w_per_m_k": {"100 K": 0.134, "150 K": 0.141, "200 K": 0.144, "250 K": 0.145, "300 K": 0.146, "400 K": 0.146, "500 K": 0.147, "600 K": 0.147}}, "dielectric_response": {"method": "Perturbation theory in r²SCAN+rVV10 by our DFT code, on one shifted k-point, with the ions' part from the harmonic modes at Γ. One soft mode can dominate that part in a cell.", "known_error": "These weren't checked against measurements, and defect levels in a quenched cell's gap can inflate them. In 99 chalcogenide cells the electronic constant was a median 6% above that of a method in VASP, and the static one 9%. In this cell, the program warned that the k-points may be too few for this response.", "electronic_dielectric_constant": 14.2, "static_dielectric_constant": 28.2, "mean_born_charges_e": {"Ge": 2.42, "Sb": 3.07, "Se": -2.22, "Te": -1.75}}, "run_times": ["r²SCAN+rVV10 relaxation, perturbation theory with a field and Allen–Feldman sums in our DFT code (100 atoms): 1,121 s on 16 vCPUs (AMD EPYC)."]}